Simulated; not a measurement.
{"formula": "ZrTiCo4", "space_group": "F-43m", "property": "relaxed structure and formation energy", "method": {"name": "r²SCAN", "program": "dft", "known_error": "On magnetic metals in our tests, it missed measured formation enthalpies by 0.08 eV per atom and volumes by 2% on average. Its competing phases and elements may have used any of our builds. Put on one zero, their energies agreed within 0.13 meV per atom in nine of ten, but about one magnetic run in fifty ended in another state."}, "notes": ["A learned potential took the relaxation's first steps, and DFT finished it. No distortion of lower symmetry was looked for, except any that an order of spins or orbitals brings, so the crystal may be unstable against one.", "The hull is built from a list of measured and predicted phases of these elements, in the same method. Most of those were relaxed by a learned potential and then loosely by DFT, which in a few left the potential's cell as it was.", "In our tests the cohesive energies of 22 transition metals missed by 0.4 eV per atom on average, and a compound carries its elements' errors in proportion.", "The states at the Fermi level are averaged over about 0.1 eV.", "The formation energy is relative to ω-Zr (lower in r²SCAN than its usual form), ω-Ti (lower in r²SCAN than its usual form) and ferromagnetic fcc Co (lower in r²SCAN than its usual form).", "Our list of phases has no other structure of this formula, so none was compared.", "The relaxed crystal is itself among the listed phases, one from the Materials Project.", "r²SCAN puts the magnetic metals Cr, Fe and Co too low in energy beside many of their compounds, so one that has been made can seem unstable, most of all where that element is among its competing phases. In our tests, the formation energies of CoSb, Co₂P, Zr₂Co, HfCo₂, FeGe, FeSi and Cr₃Si lay about 0.1 to 0.2 eV per atom above measured ones, but those of Pt's alloys with Cr or Fe (CrPt₃, FePt, FePt₃ and Fe₃Pt) lay about as far below.", "r²SCAN can give a metal moments that are too large, or that the real one lacks, and can choose the wrong order."], "values": {"formation_energy_eV_per_atom": -0.216, "energy_above_hull_meV_per_atom": 63, "cohesive_energy_eV_per_atom": 5.1, "band_gap_eV": 0.0, "states_at_fermi_level_per_eV_per_atom": 0.62, "unenhanced_sommerfeld_coefficient_mJ_per_K2_per_mol_of_atoms": 1.46, "density_g_per_cm3": 7.83, "volume_Å3_per_atom": 13.24, "magnetic_order": "ferrimagnetic", "kind_of_order_is_decided_in_this_method": true, "net_moment_μB_per_formula_unit": 4.1, "dimensions_of_bonding": 3, "is_polar": false, "nearest_neighbours_Å": {"Co–Co": 2.41, "Ti–Co": 2.83, "Zr–Co": 2.83}, "neighbours": {"Zr": "12 Co at 2.83 Å and 4 Ti at 2.96 Å", "Ti": "12 Co at 2.83 Å and 4 Zr at 2.96 Å", "Co": "6 Co (3 at 2.41 and 3 at 2.42 Å), 3 Ti at 2.83 Å and 3 Zr at 2.83 Å [icosahedron]"}, "lowest_mixture_of_other_formulas": [{"formula": "Zr6Co23", "space_group": "Fm-3m", "share_of_atoms": 0.569, "formation_energy_eV_per_atom": -0.195, "structure_is_from": "the Materials Project"}, {"formula": "TiCo", "space_group": "Pm-3m", "share_of_atoms": 0.333, "formation_energy_eV_per_atom": -0.408, "structure_is_from": "the Materials Project"}, {"formula": "ZrCo", "space_group": "Pm-3m", "share_of_atoms": 0.098, "formation_energy_eV_per_atom": -0.318, "structure_is_from": "the Materials Project"}], "energy_above_that_mixture_meV_per_atom": 63}, "structure": {"cell": {"a": 6.824}, "sites": [["Zr", "4a", 0, 0, 0], ["Ti", "4c", 0.25, 0.25, 0.25], ["Co", "16e", 0.6248, 0.6248, 0.6248]], "relaxed_in": "r²SCAN", "before_relaxation": {"source": "a calculated one from the Alexandria database", "space_group": "F-43m", "cell": {"a": 6.776}, "sites": [["Zr", "4a", 0, 0, 0], ["Ti", "4c", 0.25, 0.25, 0.25], ["Co", "16e", 0.6244, 0.6244, 0.6244]]}}, "run_times": {"relaxation_and_ground_state": ["The learned potential PET-OMat, first guess at the structure, which DFT may not use (6 atoms): 10 s on 4 vCPUs (AMD EPYC).", "r²SCAN single point (6 atoms, 5×5×5 k-mesh, spin-polarised): 13 s on 4 vCPUs (AMD EPYC).", "r²SCAN relaxation (6 atoms, 8×8×8 k-mesh, spin-polarised, 5 steps): 20 s on 4 vCPUs (AMD EPYC).", "r²SCAN relaxation, 2 runs (6 atoms, 8×8×8 k-mesh, spin-polarised): 11 s (2 steps) and 24 s (8 steps) on 16 vCPUs (AMD EPYC).", "r²SCAN single point, 14 runs: from 8 s (6 atoms, 8×8×8 k-mesh, light settings) to 56 s (6 atoms, 1,152 k-points, spin-polarised) on 4 vCPUs (AMD EPYC), summing to 5.8 min.", "r²SCAN single point (12 atoms, 256 k-points, spin-polarised, light settings): 22 s on 16 vCPUs (AMD EPYC).", "r²SCAN single point with band energies (6 atoms, 10×10×10 k-mesh, bands at 108 k-points, spin-polarised): 27 s on 4 vCPUs (AMD EPYC).", "Together these used 43 vCPU-minutes."]}}